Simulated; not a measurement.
{"material": "amorphous Al₂O₃ on Si", "family": "amorphous oxides melted in DFT on cubic channels", "design": {"channel": "Si", "host": "Al", "guest": null, "share": 0.2, "nitrogen": 0}, "what": "one periodic stack of amorphous Al₂O₃ and Si(001), with two interfaces", "formula": "Al54O97Si88", "method": "A stack is periodic, with two abrupt interfaces on Si(001), and has no native oxide, interlayer, hydrogen or fixed charge. The insulator has just enough extra anions to take the electrons of the faces' cut bonds. The insulator was first melted and quenched between the faces by the learned potential PET-MAD. It was melted again by Langevin dynamics in r²SCAN (420 eV, Γ point, steps of 3 fs, every mass set to 25 u), for 3.6 ps at 4500 K, and cooled over 8.1 ps. The channel was held as the potential had left it, and its outer three planes were freed below 1100 K. Then r²SCAN relaxed it for up to about eight steps at one k-point, with the channel's inner planes held, and lined up the two sides by the potentials at their atoms. The insulator's edges are medians over 6 cells of the glass alone, which PET-MAD quenched and r²SCAN relaxed. They are from PBE0 with 1/ε∞ of exact exchange, in one snapshot of PET-MAD's zero-point and 300 K vibrations. The channel's edges are HSE06's at r²SCAN's lattice, with the valence edge raised as spin–orbit coupling raises r²SCAN's. The code is our DFT code, but for the channel's lattice and spin–orbit shift and the glass's ε∞, which are VASP's.", "check_against_measurements": {"summary": "This method failed its check, on eight pairs whose measured values were already known, all by internal photoemission in one group. The insulator's conduction edge over the channel's valence edge was 0.46 eV off about its mean miss (root mean square), where 0.35 was asked. The same stacks gave about 0.6 without the DFT melt, and one value for every pair would give 0.22. The edge lay 0.4 eV too low on silicon, on average, with ZrO₂'s 0.9 eV too low, and 0.4 eV too high on Ge and GaAs. Barriers for holes weren't scored. The channel's gap, which the barrier for electrons subtracts, is unchecked, as are the density, the permittivity and the bonds.", "properties": {}}, "caveats": ["The channel's faces keep much of the shape that the potential gave them. In trials, about three quarters of silicon's bonds to the insulator outlasted the DFT melt, and a third of Ge's and GaAs's. A silica-rich glass may melt only in part, as half or more of a silica layer's bonds outlasted it too.", "A stack has a gap if r²SCAN gives it over 0.3 eV at its one k-point. The others are averaged in, and the mean is unsound if they are the majority.", "By our own rule, a cell is partly crystallised if its cations' strongest Bragg peak is over half a perfect crystal's. Glassy ones have 0.15 to 0.4 of it, and some lie between.", "The hybrid's gaps of these glasses can miss those of real films by about 2 eV either way. Silica's is 9.9 eV against a measured 8.9 (Afanas'ev and Stesmans, 2000)."], "against_photoemission": "In this design's mean, the insulator's conduction edge over the channel's valence edge is 0.46 eV below the median of 4 series of measurements (whose values span 0.6 eV), and the barrier for holes is 1.09 eV above the median of 6 series of measurements (whose values span 1.0 eV). Without the DFT melt, the insulator's conduction edge over the channel's valence edge is 1.12 eV below the median of 4 series of measurements (whose values span 0.6 eV), and the barrier for holes is 1.76 eV above the median of 6 series of measurements (whose values span 1.0 eV).", "this_stack": {"electron_barrier_ev": 2.461, "hole_barrier_ev": null, "r2scan_gap_at_one_k_point_ev": 0.152}, "mean_of_all_stacks": {"electron_barrier_ev": 1.792, "hole_barrier_ev": null, "percent_with_a_gap": 70.0}, "partly_crystallised": false, "strongest_bragg_peak_of_the_cations": 0.309, "mean_atom_of_the_channel_faces": {"bonds_to_insulator_anions": 1.938, "bonds_to_insulator_cations": 0.062, "bonds_along_the_face": 0.0, "share_with_under_four_bonds": 0.062}, "largest_force_left_ev_angstrom": 0.099, "without_the_dft_melt": {"electron_barrier_ev": null, "hole_barrier_ev": null, "why_null": "On silicon, melts by this potential put the conduction edges of Al₂O₃, AlN and ZrO₂ 0.9 to 1.7 eV below those from internal photoemission, so such melts' barriers are left null where the cations are mostly Al or mostly Zr."}, "share_of_face_bonds_that_outlasted_the_dft_melt": 0.84, "share_of_insulator_bonds_that_outlasted_it": 0.13, "oxygen_oxygen_bonds": 0, "structure_from_learned_potential": {"lattice_angstrom": [[10.88, 0.0, 0.0], [0.0, 10.88, 0.0], [0.0, 0.0, 32.179]], "sites_fractional": [["Si", 0.9716, 0.978, 0.4165], ["Si", 0.2644, 0.2734, 0.4252], ["Si", 0.0159, 0.5369, 0.4203], ["Si", 0.2314, 0.7321, 0.4226], ["Si", 0.511, 0.0466, 0.4283], ["Si", 0.743, 0.232, 0.4282], ["Si", 0.4668, 0.4823, 0.4197], ["Si", 0.7787, 0.7654, 0.4227], ["Si", 0.1189, 0.3778, 0.3832], ["Si", 0.3724, 0.1348, 0.3807], ["Si", 0.1261, 0.8746, 0.3799], ["Si", 0.3652, 0.6232, 0.3777], ["Si", 0.6296, 0.3775, 0.385], ["Si", 0.8657, 0.1246, 0.3786], ["Si", 0.6147, 0.8773, 0.3886], ["Si", 0.8779, 0.6338, 0.3758], ["Si", 0.9984, 0.2499, 0.3394], ["Si", 0.252, 0.0024, 0.3391], ["Si", 0.0048, 0.7551, 0.3356], ["Si", 0.2432, 0.4954, 0.3373], ["Si", 0.5047, 0.2548, 0.3391], ["Si", 0.7396, 0.9948, 0.3395], ["Si", 0.4998, 0.7519, 0.3406], ["Si", 0.7488, 0.4996, 0.3391], ["Si", 0.125, 0.125, 0.2958], ["Si", 0.375, 0.375, 0.2958], ["Si", 0.125, 0.625, 0.2958], ["Si", 0.375, 0.875, 0.2958], ["Si", 0.625, 0.125, 0.2958], ["Si", 0.875, 0.375, 0.2958], ["Si", 0.625, 0.625, 0.2958], ["Si", 0.875, 0.875, 0.2958], ["Si", 0.0, 0.0, 0.2536], ["Si", 0.25, 0.25, 0.2536], ["Si", 0.0, 0.5, 0.2536], ["Si", 0.25, 0.75, 0.2536], ["Si", 0.5, 0.0, 0.2536], ["Si", 0.75, 0.25, 0.2536], ["Si", 0.5, 0.5, 0.2536], ["Si", 0.75, 0.75, 0.2536], ["Si", 0.125, 0.375, 0.2113], ["Si", 0.375, 0.125, 0.2113], ["Si", 0.125, 0.875, 0.2113], ["Si", 0.375, 0.625, 0.2113], ["Si", 0.625, 0.375, 0.2113], ["Si", 0.875, 0.125, 0.2113], ["Si", 0.625, 0.875, 0.2113], ["Si", 0.875, 0.625, 0.2113], ["Si", 0.0, 0.25, 0.169], ["Si", 0.25, 0.0, 0.169], ["Si", 0.0, 0.75, 0.169], ["Si", 0.25, 0.5, 0.169], ["Si", 0.5, 0.25, 0.169], ["Si", 0.75, 0.0, 0.169], ["Si", 0.5, 0.75, 0.169], ["Si", 0.75, 0.5, 0.169], ["Si", 0.125, 0.125, 0.1268], ["Si", 0.375, 0.375, 0.1268], ["Si", 0.125, 0.625, 0.1268], ["Si", 0.375, 0.875, 0.1268], ["Si", 0.625, 0.125, 0.1268], ["Si", 0.875, 0.375, 0.1268], ["Si", 0.625, 0.625, 0.1268], ["Si", 0.875, 0.875, 0.1268], ["Si", 0.0013, 0.9992, 0.083], ["Si", 0.2506, 0.2506, 0.0825], ["Si", 0.0051, 0.4973, 0.0825], ["Si", 0.2493, 0.7517, 0.0861], ["Si", 0.5014, 0.9987, 0.0866], ["Si", 0.751, 0.249, 0.0833], ["Si", 0.5033, 0.498, 0.0829], ["Si", 0.7545, 0.7455, 0.0829], ["Si", 0.1282, 0.3712, 0.0366], ["Si", 0.3873, 0.1275, 0.0435], ["Si", 0.1352, 0.8786, 0.0417], ["Si", 0.372, 0.6271, 0.0446], ["Si", 0.6327, 0.3775, 0.0388], ["Si", 0.8736, 0.1201, 0.0399], ["Si", 0.6185, 0.8693, 0.0446], ["Si", 0.8876, 0.6279, 0.0387], ["Si", 0.9781, 0.2599, 0.9954], ["Si", 0.2856, 0.9859, 0.0018], ["Si", 0.0385, 0.7371, 0.9969], ["Si", 0.2403, 0.5263, 0.9984], ["Si", 0.528, 0.2276, 0.998], ["Si", 0.72, 0.0086, 0.0023], ["Si", 0.4742, 0.7665, 0.0011], ["Si", 0.7852, 0.4799, 0.9974], ["O", 0.0782, 0.0563, 0.6866], ["O", 0.3791, 0.8757, 0.9855], ["O", 0.6294, 0.1205, 0.9871], ["O", 0.8803, 0.9487, 0.7389], ["O", 0.6869, 0.3552, 0.6721], ["Al", 0.6512, 0.7138, 0.8404], ["Al", 0.1702, 0.1839, 0.7846], ["O", 0.4403, 0.4277, 0.6609], ["O", 0.024, 0.4072, 0.6105], ["Al", 0.6655, 0.4792, 0.6359], ["O", 0.2159, 0.2211, 0.4696], ["O", 0.8795, 0.369, 0.9837], ["O", 0.025, 0.058, 0.4533], ["Al", 0.0578, 0.7594, 0.8145], ["O", 0.0197, 0.1926, 0.9524], ["O", 0.7432, 0.7125, 0.7418], ["Al", 0.4842, 0.436, 0.7574], ["O", 0.9466, 0.1394, 0.6083], ["Al", 0.17, 0.4239, 0.6358], ["O", 0.5833, 0.5508, 0.739], ["O", 0.2025, 0.3278, 0.8088], ["O", 0.2606, 0.076, 0.8079], ["O", 0.3389, 0.4838, 0.7387], ["Al", 0.6612, 0.9922, 0.6689], ["O", 0.0086, 0.8072, 0.9539], ["Al", 0.4611, 0.2559, 0.9008], ["O", 0.1281, 0.4696, 0.8745], ["Al", 0.3584, 0.744, 0.8397], ["Al", 0.355, 0.5511, 0.6882], ["Al", 0.8321, 0.0255, 0.6111], ["Al", 0.0653, 0.6852, 0.6466], ["O", 0.8771, 0.8729, 0.4359], ["Al", 0.9414, 0.5227, 0.5788], ["O", 0.3729, 0.3741, 0.4364], ["O", 0.588, 0.1125, 0.6962], ["Al", 0.5857, 0.1133, 0.8503], ["Al", 0.1329, 0.1126, 0.9276], ["O", 0.8085, 0.0885, 0.8144], ["O", 0.672, 0.9926, 0.8713], ["O", 0.1415, 0.9982, 0.5262], ["O", 0.364, 0.3769, 0.8836], ["O", 0.7003, 0.5565, 0.8235], ["O", 0.2228, 0.2464, 0.7363], ["O", 0.9963, 0.1764, 0.5294], ["O", 0.0227, 0.1646, 0.7608], ["Al", 0.3962, 0.9867, 0.7946], ["O", 0.5032, 0.7126, 0.823], ["O", 0.2959, 0.7895, 0.4634], ["O", 0.3292, 0.9302, 0.664], ["Al", 0.6026, 0.695, 0.7073], ["O", 0.5358, 0.0883, 0.7953], ["O", 0.6734, 0.6224, 0.6638], ["O", 0.7364, 0.2656, 0.5601], ["Al", 0.6342, 0.391, 0.5446], ["O", 0.3967, 0.9072, 0.7498], ["O", 0.9043, 0.9419, 0.5707], ["O", 0.3174, 0.6341, 0.5349], ["Al", 0.8276, 0.9506, 0.8395], ["O", 0.4775, 0.2702, 0.9531], ["Al", 0.5923, 0.4361, 0.8496], ["Al", 0.1097, 0.1217, 0.4913], ["O", 0.8891, 0.6551, 0.5442], ["Al", 0.3876, 0.5207, 0.9105], ["Al", 0.8462, 0.556, 0.5012], ["Al", 0.8678, 0.275, 0.5227], ["O", 0.6784, 0.0658, 0.6182], ["O", 0.2069, 0.5667, 0.6623], ["Al", 0.5581, 0.8853, 0.5476], ["O", 0.6009, 0.2745, 0.8684], ["Al", 0.852, 0.811, 0.7714], ["Al", 0.4499, 0.1414, 0.5185], ["O", 0.0941, 0.6185, 0.5937], ["O", 0.1252, 0.6313, 0.4361], ["Al", 0.4363, 0.374, 0.605], ["Al", 0.8409, 0.7879, 0.5717], ["Al", 0.032, 0.0481, 0.5657], ["O", 0.3191, 0.6494, 0.8847], ["O", 0.6841, 0.7439, 0.8944], ["O", 0.6315, 0.1336, 0.4366], ["O", 0.9338, 0.5049, 0.4601], ["O", 0.1341, 0.6258, 0.984], ["Al", 0.2763, 0.0437, 0.8646], ["Al", 0.5397, 0.2725, 0.6765], ["Al", 0.368, 0.7642, 0.5099], ["Al", 0.6073, 0.168, 0.581], ["O", 0.9327, 0.272, 0.6871], ["O", 0.4999, 0.409, 0.808], ["Al", 0.6098, 0.6385, 0.488], ["Al", 0.1801, 0.9622, 0.6547], ["O", 0.8273, 0.961, 0.6617], ["Al", 0.7182, 0.5659, 0.7684], ["Al", 0.9923, 0.268, 0.6355], ["O", 0.5221, 0.6954, 0.9598], ["Al", 0.9686, 0.5602, 0.7364], ["O", 0.32, 0.4943, 0.9576], ["O", 0.746, 0.9264, 0.9616], ["O", 0.2095, 0.6954, 0.817], ["O", 0.4336, 0.6918, 0.6949], ["O", 0.968, 0.6848, 0.7726], ["Al", 0.0274, 0.8565, 0.9039], ["Al", 0.597, 0.1619, 0.7498], ["Al", 0.8008, 0.3295, 0.7123], ["O", 0.5028, 0.5636, 0.4598], ["Al", 0.7331, 0.8964, 0.9106], ["O", 0.3822, 0.8794, 0.551], ["Al", 0.2333, 0.5724, 0.5712], ["O", 0.9577, 0.6147, 0.684], ["O", 0.9078, 0.4289, 0.5353], ["O", 0.7409, 0.5433, 0.9546], ["O", 0.2427, 0.0648, 0.962], ["Al", 0.2699, 0.9947, 0.5604], ["O", 0.5172, 0.295, 0.732], ["O", 0.3563, 0.9063, 0.8424], ["O", 0.512, 0.2846, 0.541], ["O", 0.4313, 0.1137, 0.8753], ["O", 0.5084, 0.2359, 0.6223], ["O", 0.7985, 0.2679, 0.4737], ["O", 0.814, 0.5138, 0.6157], ["O", 0.6855, 0.5152, 0.515], ["O", 0.4421, 0.0523, 0.4732], ["Al", 0.9622, 0.941, 0.6916], ["Al", 0.2144, 0.3424, 0.8643], ["Al", 0.6329, 0.6275, 0.9296], ["O", 0.8279, 0.4686, 0.742], ["O", 0.1465, 0.278, 0.6581], ["O", 0.1579, 0.9969, 0.6022], ["O", 0.2842, 0.4338, 0.5945], ["O", 0.0835, 0.4588, 0.7404], ["O", 0.9667, 0.8905, 0.809], ["Al", 0.1663, 0.6176, 0.8686], ["O", 0.8837, 0.9154, 0.8893], ["O", 0.5876, 0.8605, 0.6891], ["Al", 0.8762, 0.0996, 0.7672], ["O", 0.5494, 0.5259, 0.8951], ["O", 0.0478, 0.7282, 0.8699], ["Al", 0.8287, 0.6382, 0.6515], ["O", 0.0779, 0.8349, 0.6701], ["O", 0.5694, 0.0496, 0.5449], ["Al", 0.4199, 0.8597, 0.7], ["O", 0.7592, 0.2029, 0.745], ["O", 0.33, 0.1368, 0.553], ["O", 0.14, 0.9737, 0.8936], ["O", 0.9059, 0.7428, 0.6214], ["Al", 0.2151, 0.3992, 0.7586], ["O", 0.1974, 0.1903, 0.8834], ["O", 0.7526, 0.6846, 0.4668], ["O", 0.7505, 0.8193, 0.8151], ["O", 0.5721, 0.4602, 0.5916], ["O", 0.6858, 0.8247, 0.5735], ["Al", 0.0863, 0.2114, 0.7074], ["O", 0.5344, 0.7677, 0.5082]]}, "structure_after_r2scan_melt": {"lattice_angstrom": [[10.88, 0.0, 0.0], [0.0, 10.88, 0.0], [0.0, 0.0, 32.179]], "sites_fractional": [["Si", 0.9655, 0.9919, 0.4193], ["Si", 0.2741, 0.2729, 0.4278], ["Si", 0.015, 0.5276, 0.4256], ["Si", 0.2293, 0.7369, 0.4274], ["Si", 0.4937, 0.0557, 0.4327], ["Si", 0.7215, 0.2389, 0.4237], ["Si", 0.4728, 0.4884, 0.4307], ["Si", 0.7821, 0.7682, 0.4211], ["Si", 0.121, 0.37, 0.386], ["Si", 0.3696, 0.1372, 0.3803], ["Si", 0.1212, 0.8781, 0.3847], ["Si", 0.3651, 0.6195, 0.3841], ["Si", 0.6189, 0.3882, 0.3846], ["Si", 0.8559, 0.1266, 0.3783], ["Si", 0.6258, 0.8597, 0.3813], ["Si", 0.8837, 0.6276, 0.3788], ["Si", 0.9951, 0.2497, 0.3399], ["Si", 0.2488, 0.9999, 0.3404], ["Si", 0.0071, 0.7538, 0.3373], ["Si", 0.2436, 0.4957, 0.3401], ["Si", 0.5031, 0.2568, 0.3394], ["Si", 0.7405, 0.9939, 0.3376], ["Si", 0.493, 0.7414, 0.3398], ["Si", 0.7514, 0.5008, 0.3398], ["Si", 0.125, 0.125, 0.2958], ["Si", 0.375, 0.375, 0.2958], ["Si", 0.125, 0.625, 0.2958], ["Si", 0.375, 0.875, 0.2958], ["Si", 0.625, 0.125, 0.2958], ["Si", 0.875, 0.375, 0.2958], ["Si", 0.625, 0.625, 0.2958], ["Si", 0.875, 0.875, 0.2958], ["Si", 0.0, 0.0, 0.2536], ["Si", 0.25, 0.25, 0.2536], ["Si", 0.0, 0.5, 0.2536], ["Si", 0.25, 0.75, 0.2536], ["Si", 0.5, 0.0, 0.2536], ["Si", 0.75, 0.25, 0.2536], ["Si", 0.5, 0.5, 0.2536], ["Si", 0.75, 0.75, 0.2536], ["Si", 0.125, 0.375, 0.2113], ["Si", 0.375, 0.125, 0.2113], ["Si", 0.125, 0.875, 0.2113], ["Si", 0.375, 0.625, 0.2113], ["Si", 0.625, 0.375, 0.2113], ["Si", 0.875, 0.125, 0.2113], ["Si", 0.625, 0.875, 0.2113], ["Si", 0.875, 0.625, 0.2113], ["Si", 0.0, 0.25, 0.169], ["Si", 0.25, 0.0, 0.169], ["Si", 0.0, 0.75, 0.169], ["Si", 0.25, 0.5, 0.169], ["Si", 0.5, 0.25, 0.169], ["Si", 0.75, 0.0, 0.169], ["Si", 0.5, 0.75, 0.169], ["Si", 0.75, 0.5, 0.169], ["Si", 0.125, 0.125, 0.1268], ["Si", 0.375, 0.375, 0.1268], ["Si", 0.125, 0.625, 0.1268], ["Si", 0.375, 0.875, 0.1268], ["Si", 0.625, 0.125, 0.1268], ["Si", 0.875, 0.375, 0.1268], ["Si", 0.625, 0.625, 0.1268], ["Si", 0.875, 0.875, 0.1268], ["Si", 0.9989, 0.999, 0.0836], ["Si", 0.2515, 0.2481, 0.0828], ["Si", 0.0043, 0.4959, 0.0826], ["Si", 0.246, 0.7489, 0.0819], ["Si", 0.5031, 0.9945, 0.0837], ["Si", 0.7509, 0.2521, 0.084], ["Si", 0.5013, 0.4953, 0.0826], ["Si", 0.7549, 0.7442, 0.0827], ["Si", 0.1229, 0.3612, 0.0365], ["Si", 0.3811, 0.1221, 0.0427], ["Si", 0.1156, 0.8709, 0.0381], ["Si", 0.3692, 0.6128, 0.0403], ["Si", 0.6268, 0.3689, 0.0382], ["Si", 0.8743, 0.1261, 0.0432], ["Si", 0.6204, 0.8552, 0.0392], ["Si", 0.8806, 0.6237, 0.0404], ["Si", 0.9649, 0.2601, 0.9924], ["Si", 0.2676, 0.986, 0.002], ["Si", 0.0215, 0.7195, 0.9925], ["Si", 0.2321, 0.5028, 0.9923], ["Si", 0.5357, 0.2069, 0.998], ["Si", 0.7442, 0.0017, 0.0052], ["Si", 0.4568, 0.76, 0.9937], ["Si", 0.771, 0.4842, 0.9978], ["O", 0.0927, 0.8051, 0.6794], ["O", 0.3709, 0.8789, 0.9998], ["O", 0.6439, 0.1041, 0.9878], ["O", 0.7372, 0.2837, 0.6578], ["O", 0.9798, 0.085, 0.6884], ["Al", 0.7466, 0.6429, 0.9134], ["Al", 0.0822, 0.7083, 0.7905], ["O", 0.0194, 0.2943, 0.5156], ["O", 0.9482, 0.3806, 0.6192], ["Al", 0.6562, 0.2054, 0.7647], ["O", 0.2395, 0.209, 0.4734], ["O", 0.8716, 0.3762, 0.9848], ["O", 0.5411, 0.921, 0.4195], ["Al", 0.0479, 0.933, 0.8511], ["O", 0.9955, 0.2046, 0.9474], ["O", 0.6853, 0.5826, 0.8641], ["Al", 0.3311, 0.4203, 0.6749], ["O", 0.0927, 0.1734, 0.6061], ["Al", 0.3634, 0.2293, 0.7529], ["O", 0.3777, 0.378, 0.7272], ["O", 0.2161, 0.6255, 0.801], ["O", 0.999, 0.2541, 0.8542], ["O", 0.1574, 0.878, 0.5819], ["Al", 0.5123, 0.4423, 0.7535], ["O", 0.8344, 0.0678, 0.8919], ["Al", 0.4934, 0.2279, 0.9002], ["O", 0.416, 0.9982, 0.8106], ["Al", 0.3337, 0.7321, 0.9044], ["Al", 0.8992, 0.6582, 0.7075], ["Al", 0.0518, 0.9256, 0.5385], ["Al", 0.9309, 0.2031, 0.7254], ["O", 0.873, 0.8825, 0.4348], ["Al", 0.7644, 0.0092, 0.5706], ["O", 0.3776, 0.3735, 0.4395], ["O", 0.0209, 0.6815, 0.7429], ["Al", 0.2642, 0.0354, 0.902], ["Al", 0.2526, 0.5022, 0.8919], ["O", 0.8695, 0.9115, 0.7429], ["O", 0.5757, 0.1329, 0.8643], ["O", 0.9681, 0.9267, 0.6309], ["O", 0.3104, 0.8815, 0.8811], ["O", 0.5067, 0.3743, 0.8821], ["O", 0.4957, 0.2434, 0.7867], ["O", 0.8149, 0.1018, 0.6145], ["O", 0.8344, 0.7862, 0.6796], ["Al", 0.5374, 0.5084, 0.8585], ["O", 0.3893, 0.6042, 0.8712], ["O", 0.3044, 0.7908, 0.4666], ["O", 0.3029, 0.6708, 0.6878], ["Al", 0.1487, 0.6397, 0.6759], ["O", 0.3556, 0.1519, 0.8815], ["O", 0.6028, 0.045, 0.7608], ["O", 0.5373, 0.1419, 0.6337], ["Al", 0.084, 0.812, 0.6237], ["O", 0.4293, 0.7758, 0.8056], ["O", 0.0086, 0.0801, 0.4566], ["O", 0.3651, 0.1977, 0.5607], ["Al", 0.6331, 0.6805, 0.7205], ["O", 0.4809, 0.2356, 0.9533], ["Al", 0.1425, 0.2825, 0.8239], ["Al", 0.3139, 0.0961, 0.5191], ["O", 0.1518, 0.0541, 0.5226], ["Al", 0.0264, 0.7084, 0.915], ["Al", 0.0859, 0.1676, 0.4913], ["Al", 0.0183, 0.3817, 0.5678], ["O", 0.633, 0.0873, 0.5553], ["O", 0.984, 0.5851, 0.6698], ["Al", 0.9779, 0.0908, 0.6302], ["O", 0.2703, 0.2114, 0.7998], ["Al", 0.4294, 0.6802, 0.6578], ["Al", 0.0376, 0.6343, 0.5029], ["O", 0.4367, 0.5145, 0.6432], ["O", 0.12, 0.6319, 0.4485], ["Al", 0.5678, 0.4865, 0.6106], ["Al", 0.8801, 0.3688, 0.5007], ["Al", 0.7472, 0.4143, 0.6946], ["O", 0.1498, 0.8555, 0.8167], ["O", 0.8664, 0.4521, 0.8155], ["O", 0.6108, 0.1463, 0.4418], ["O", 0.9464, 0.5109, 0.4729], ["O", 0.1291, 0.612, 0.9907], ["Al", 0.3714, 0.6231, 0.809], ["Al", 0.3132, 0.9105, 0.5941], ["Al", 0.4043, 0.8714, 0.4994], ["Al", 0.5509, 0.769, 0.5766], ["O", 0.6431, 0.821, 0.7502], ["O", 0.7571, 0.2043, 0.8114], ["Al", 0.4627, 0.6041, 0.5235], ["Al", 0.6951, 0.1316, 0.6512], ["O", 0.5855, 0.735, 0.669], ["Al", 0.4267, 0.1506, 0.8287], ["Al", 0.3921, 0.1279, 0.661], ["O", 0.4408, 0.7252, 0.9448], ["Al", 0.0128, 0.4284, 0.6668], ["O", 0.2712, 0.4676, 0.9454], ["O", 0.7351, 0.7997, 0.9144], ["O", 0.5142, 0.5872, 0.7324], ["O", 0.0044, 0.2519, 0.7748], ["O", 0.9059, 0.6129, 0.8937], ["Al", 0.8421, 0.872, 0.7978], ["Al", 0.3155, 0.878, 0.8243], ["Al", 0.2379, 0.2416, 0.6002], ["O", 0.5071, 0.5423, 0.4762], ["Al", 0.8944, 0.298, 0.8128], ["O", 0.6938, 0.9837, 0.6759], ["Al", 0.1973, 0.553, 0.5758], ["O", 0.1721, 0.4596, 0.6756], ["O", 0.6024, 0.3425, 0.5868], ["O", 0.8388, 0.9542, 0.9698], ["O", 0.2409, 0.0296, 0.9549], ["Al", 0.5337, 0.192, 0.5795], ["O", 0.7779, 0.1485, 0.7304], ["O", 0.4816, 0.5027, 0.8062], ["O", 0.0373, 0.7878, 0.5108], ["O", 0.697, 0.9281, 0.8221], ["O", 0.317, 0.5836, 0.5425], ["O", 0.7975, 0.297, 0.4625], ["O", 0.6482, 0.3577, 0.7382], ["O", 0.1812, 0.3891, 0.5845], ["O", 0.4173, 0.0285, 0.4765], ["Al", 0.7794, 0.3683, 0.6079], ["Al", 0.9814, 0.1532, 0.896], ["Al", 0.8404, 0.9149, 0.9175], ["O", 0.9316, 0.9843, 0.8206], ["O", 0.9133, 0.3579, 0.7036], ["O", 0.328, 0.2778, 0.6456], ["O", 0.505, 0.7686, 0.5228], ["O", 0.2001, 0.4035, 0.8545], ["O", 0.1807, 0.6608, 0.9021], ["Al", 0.8495, 0.5873, 0.841], ["O", 0.7628, 0.575, 0.7184], ["O", 0.3148, 0.0297, 0.6289], ["Al", 0.7268, 0.078, 0.8473], ["O", 0.7224, 0.5546, 0.9565], ["O", 0.9877, 0.8553, 0.8956], ["Al", 0.7044, 0.8374, 0.6512], ["O", 0.9034, 0.9836, 0.5462], ["O", 0.4181, 0.7839, 0.6099], ["Al", 0.9579, 0.9058, 0.6904], ["O", 0.3795, 0.1233, 0.7141], ["O", 0.0585, 0.5419, 0.5454], ["O", 0.912, 0.7235, 0.8144], ["O", 0.5594, 0.6045, 0.572], ["Al", 0.5527, 0.9096, 0.7897], ["O", 0.1138, 0.0571, 0.8794], ["O", 0.8408, 0.385, 0.5535], ["O", 0.682, 0.8578, 0.5962], ["O", 0.1512, 0.6587, 0.6169], ["O", 0.7086, 0.4939, 0.6387], ["Al", 0.7235, 0.9827, 0.7305], ["O", 0.3614, 0.9511, 0.544]]}, "structure_after_r2scan": {"lattice_angstrom": [[10.88, 0.0, 0.0], [0.0, 10.88, 0.0], [0.0, 0.0, 32.179]], "sites_fractional": [["Si", 0.969, 0.9977, 0.421], ["Si", 0.2752, 0.276, 0.4287], ["Si", 0.0209, 0.5325, 0.4266], ["Si", 0.2344, 0.7415, 0.4281], ["Si", 0.5003, 0.063, 0.4348], ["Si", 0.7263, 0.2434, 0.4258], ["Si", 0.4737, 0.4922, 0.4317], ["Si", 0.7917, 0.7844, 0.4103], ["Si", 0.1213, 0.3749, 0.3877], ["Si", 0.3741, 0.1403, 0.3823], ["Si", 0.124, 0.8836, 0.3856], ["Si", 0.3664, 0.6245, 0.3851], ["Si", 0.6201, 0.389, 0.3863], ["Si", 0.8575, 0.1304, 0.3798], ["Si", 0.6193, 0.8664, 0.3807], ["Si", 0.8883, 0.6252, 0.3786], ["Si", 0.9973, 0.251, 0.3405], ["Si", 0.2528, 0.0027, 0.3409], ["Si", 0.0097, 0.7596, 0.3379], ["Si", 0.2465, 0.4977, 0.3407], ["Si", 0.5048, 0.2588, 0.3396], ["Si", 0.7439, 0.9977, 0.338], ["Si", 0.4929, 0.743, 0.3394], ["Si", 0.7489, 0.5, 0.3399], ["Si", 0.125, 0.125, 0.2958], ["Si", 0.375, 0.375, 0.2958], ["Si", 0.125, 0.625, 0.2958], ["Si", 0.375, 0.875, 0.2958], ["Si", 0.625, 0.125, 0.2958], ["Si", 0.875, 0.375, 0.2958], ["Si", 0.625, 0.625, 0.2958], ["Si", 0.875, 0.875, 0.2958], ["Si", 0.0, 0.0, 0.2536], ["Si", 0.25, 0.25, 0.2536], ["Si", 0.0, 0.5, 0.2536], ["Si", 0.25, 0.75, 0.2536], ["Si", 0.5, 0.0, 0.2536], ["Si", 0.75, 0.25, 0.2536], ["Si", 0.5, 0.5, 0.2536], ["Si", 0.75, 0.75, 0.2536], ["Si", 0.125, 0.375, 0.2113], ["Si", 0.375, 0.125, 0.2113], ["Si", 0.125, 0.875, 0.2113], ["Si", 0.375, 0.625, 0.2113], ["Si", 0.625, 0.375, 0.2113], ["Si", 0.875, 0.125, 0.2113], ["Si", 0.625, 0.875, 0.2113], ["Si", 0.875, 0.625, 0.2113], ["Si", 0.0, 0.25, 0.169], ["Si", 0.25, 0.0, 0.169], ["Si", 0.0, 0.75, 0.169], ["Si", 0.25, 0.5, 0.169], ["Si", 0.5, 0.25, 0.169], ["Si", 0.75, 0.0, 0.169], ["Si", 0.5, 0.75, 0.169], ["Si", 0.75, 0.5, 0.169], ["Si", 0.125, 0.125, 0.1268], ["Si", 0.375, 0.375, 0.1268], ["Si", 0.125, 0.625, 0.1268], ["Si", 0.375, 0.875, 0.1268], ["Si", 0.625, 0.125, 0.1268], ["Si", 0.875, 0.375, 0.1268], ["Si", 0.625, 0.625, 0.1268], ["Si", 0.875, 0.875, 0.1268], ["Si", 0.0025, 0.999, 0.0836], ["Si", 0.2518, 0.2487, 0.0826], ["Si", 0.0065, 0.4936, 0.0824], ["Si", 0.2504, 0.7467, 0.0822], ["Si", 0.5061, 0.9911, 0.0836], ["Si", 0.7504, 0.2527, 0.0848], ["Si", 0.5033, 0.4957, 0.0822], ["Si", 0.7527, 0.7456, 0.0827], ["Si", 0.1256, 0.3625, 0.0356], ["Si", 0.3843, 0.1241, 0.0432], ["Si", 0.1206, 0.8731, 0.0389], ["Si", 0.3739, 0.6121, 0.0387], ["Si", 0.6295, 0.3717, 0.0384], ["Si", 0.879, 0.1305, 0.044], ["Si", 0.6256, 0.86, 0.0375], ["Si", 0.8821, 0.623, 0.0409], ["Si", 0.9686, 0.2652, 0.9929], ["Si", 0.2717, 0.9877, 0.0023], ["Si", 0.0254, 0.7201, 0.9948], ["Si", 0.2362, 0.5035, 0.9931], ["Si", 0.5379, 0.2087, 0.9989], ["Si", 0.7499, 0.0087, 0.005], ["Si", 0.4627, 0.7611, 0.9946], ["Si", 0.7732, 0.4857, 0.9978], ["O", 0.0968, 0.8142, 0.6798], ["O", 0.3744, 0.8805, 0.9969], ["O", 0.645, 0.1064, 0.9882], ["O", 0.7426, 0.2906, 0.6583], ["O", 0.9857, 0.0941, 0.6885], ["Al", 0.7514, 0.6468, 0.914], ["Al", 0.088, 0.7141, 0.7914], ["O", 0.0229, 0.2997, 0.5171], ["O", 0.9543, 0.3838, 0.6196], ["Al", 0.6593, 0.2121, 0.7665], ["O", 0.239, 0.2116, 0.4738], ["O", 0.8717, 0.3783, 0.9834], ["O", 0.5471, 0.9257, 0.4213], ["Al", 0.055, 0.9351, 0.8525], ["O", 0.0027, 0.2076, 0.9479], ["O", 0.6881, 0.5879, 0.8646], ["Al", 0.3357, 0.4226, 0.6753], ["O", 0.0989, 0.1754, 0.6058], ["Al", 0.3686, 0.2342, 0.7533], ["O", 0.3849, 0.3819, 0.7275], ["O", 0.2189, 0.628, 0.8004], ["O", 0.002, 0.2564, 0.8544], ["O", 0.1601, 0.8829, 0.5833], ["Al", 0.5171, 0.4533, 0.7523], ["O", 0.8403, 0.0693, 0.8914], ["Al", 0.4985, 0.2343, 0.9011], ["O", 0.4229, 0.0015, 0.8108], ["Al", 0.3395, 0.7339, 0.9054], ["Al", 0.907, 0.6629, 0.7085], ["Al", 0.0587, 0.9277, 0.54], ["Al", 0.9396, 0.2131, 0.7268], ["O", 0.872, 0.8845, 0.4357], ["Al", 0.7701, 0.0139, 0.5713], ["O", 0.3765, 0.3797, 0.4413], ["O", 0.0297, 0.6869, 0.7426], ["Al", 0.2678, 0.0408, 0.9037], ["Al", 0.2505, 0.5043, 0.8924], ["O", 0.8778, 0.9227, 0.7439], ["O", 0.5815, 0.1373, 0.8643], ["O", 0.9694, 0.9315, 0.6322], ["O", 0.3176, 0.886, 0.883], ["O", 0.51, 0.378, 0.8803], ["O", 0.5025, 0.2465, 0.7872], ["O", 0.8206, 0.1128, 0.6139], ["O", 0.8424, 0.7915, 0.6805], ["Al", 0.5421, 0.5125, 0.8574], ["O", 0.3907, 0.6062, 0.87], ["O", 0.3112, 0.797, 0.4666], ["O", 0.3067, 0.6798, 0.6884], ["Al", 0.1533, 0.6481, 0.6786], ["O", 0.3605, 0.1559, 0.8808], ["O", 0.6095, 0.0508, 0.7609], ["O", 0.5447, 0.1449, 0.6355], ["Al", 0.0851, 0.8156, 0.6252], ["O", 0.4351, 0.7795, 0.8062], ["O", 0.0077, 0.085, 0.4586], ["O", 0.3718, 0.2007, 0.5622], ["Al", 0.6408, 0.6879, 0.7204], ["O", 0.486, 0.2418, 0.9539], ["Al", 0.1433, 0.2876, 0.8231], ["Al", 0.3209, 0.0967, 0.5217], ["O", 0.1588, 0.0568, 0.5243], ["Al", 0.0281, 0.7086, 0.9165], ["Al", 0.0894, 0.1703, 0.4938], ["Al", 0.0224, 0.3902, 0.5684], ["O", 0.6367, 0.093, 0.5565], ["O", 0.9917, 0.5907, 0.6705], ["Al", 0.9821, 0.0947, 0.6304], ["O", 0.2753, 0.2161, 0.7996], ["Al", 0.4382, 0.6845, 0.6604], ["Al", 0.0491, 0.6396, 0.503], ["O", 0.4435, 0.5189, 0.6439], ["O", 0.1266, 0.6347, 0.4482], ["Al", 0.5754, 0.4908, 0.6118], ["Al", 0.8844, 0.3777, 0.5015], ["Al", 0.7538, 0.4203, 0.6952], ["O", 0.1596, 0.857, 0.8177], ["O", 0.872, 0.458, 0.8166], ["O", 0.6178, 0.1506, 0.4443], ["O", 0.953, 0.5176, 0.4738], ["O", 0.135, 0.6138, 0.9918], ["Al", 0.3724, 0.629, 0.8103], ["Al", 0.3189, 0.9115, 0.5963], ["Al", 0.4101, 0.8741, 0.5001], ["Al", 0.5605, 0.7739, 0.5782], ["O", 0.6496, 0.8248, 0.7505], ["O", 0.7625, 0.2099, 0.813], ["Al", 0.4706, 0.6102, 0.5254], ["Al", 0.7015, 0.1387, 0.6521], ["O", 0.5948, 0.743, 0.6687], ["Al", 0.4322, 0.1554, 0.829], ["Al", 0.3968, 0.1324, 0.6619], ["O", 0.4457, 0.7221, 0.9456], ["Al", 0.0206, 0.4347, 0.6669], ["O", 0.2712, 0.4666, 0.9454], ["O", 0.7403, 0.8029, 0.9123], ["O", 0.5192, 0.5912, 0.7259], ["O", 0.0131, 0.2608, 0.776], ["O", 0.909, 0.6155, 0.8938], ["Al", 0.8517, 0.8785, 0.7984], ["Al", 0.3229, 0.8827, 0.826], ["Al", 0.2427, 0.2474, 0.6008], ["O", 0.5112, 0.5485, 0.4766], ["Al", 0.8976, 0.3031, 0.8144], ["O", 0.7043, 0.9903, 0.6766], ["Al", 0.2032, 0.5618, 0.5771], ["O", 0.1793, 0.4656, 0.6768], ["O", 0.6079, 0.347, 0.5876], ["O", 0.843, 0.9584, 0.9699], ["O", 0.244, 0.0366, 0.956], ["Al", 0.5393, 0.1969, 0.5814], ["O", 0.7867, 0.1578, 0.7324], ["O", 0.4894, 0.5151, 0.804], ["O", 0.0497, 0.7925, 0.5108], ["O", 0.705, 0.933, 0.8223], ["O", 0.3234, 0.5948, 0.5439], ["O", 0.8002, 0.3064, 0.4637], ["O", 0.6515, 0.3641, 0.7379], ["O", 0.186, 0.3961, 0.5851], ["O", 0.4252, 0.0324, 0.4787], ["Al", 0.7851, 0.3738, 0.6085], ["Al", 0.987, 0.1563, 0.8971], ["Al", 0.8448, 0.9184, 0.9179], ["O", 0.9408, 0.988, 0.8218], ["O", 0.9208, 0.3649, 0.7039], ["O", 0.3331, 0.2811, 0.6457], ["O", 0.5157, 0.7739, 0.5235], ["O", 0.2007, 0.4056, 0.8548], ["O", 0.185, 0.6634, 0.9027], ["Al", 0.8504, 0.5927, 0.8417], ["O", 0.7697, 0.5819, 0.7186], ["O", 0.3193, 0.0313, 0.6303], ["Al", 0.73, 0.0829, 0.8483], ["O", 0.7207, 0.5574, 0.9573], ["O", 0.9918, 0.8572, 0.8968], ["Al", 0.7142, 0.8436, 0.6516], ["O", 0.9101, 0.9835, 0.5479], ["O", 0.427, 0.79, 0.6113], ["Al", 0.9647, 0.9149, 0.6913], ["O", 0.3805, 0.129, 0.7145], ["O", 0.063, 0.5477, 0.5468], ["O", 0.9182, 0.7277, 0.8145], ["O", 0.5691, 0.6074, 0.5725], ["Al", 0.5615, 0.9133, 0.79], ["O", 0.1192, 0.0602, 0.881], ["O", 0.8471, 0.3992, 0.554], ["O", 0.6907, 0.8637, 0.5964], ["O", 0.1565, 0.6645, 0.6182], ["O", 0.7172, 0.5005, 0.6391], ["Al", 0.7319, 0.9926, 0.7313], ["O", 0.3652, 0.9516, 0.5454]]}, "definitions": "The barrier for holes is the channel's valence edge less the insulator's, and that for electrons is the insulator's conduction edge less the channel's. By our own rule, the glass's valence edge passes over one filled level for every 20 anions, which in oxides usually puts it 0.2 to 0.7 eV under the highest, and with nitrogen can put it further. Its conduction edge passes over up to as many empty levels that are spread over fewer than ten atoms.", "notes_on_the_results": {"why_null": "The main method's barriers for holes are left null, as their mean misses the measurements on this pair by over 1 eV. So are any other method's that miss by as much, and any estimate that is made from them."}, "run_times": ["r²SCAN and HSE06 on the channel's crystal in our DFT code (8 atoms): 26 s on 16 vCPUs (Intel Xeon).", "melt, quench and vibrations of the glass with PET-MAD, 6 runs (125 atoms): 1,840 to 2,189 s each on 4 vCPUs (Intel Xeon).", "r²SCAN relaxation of the glass in our DFT code, 6 runs (125 atoms): 111 to 282 s each on 16 vCPUs (AMD EPYC, Intel Xeon).", "levels of the glass in our DFT code, once with HSE06 and twice with dielectric-dependent PBE0, 6 runs (125 atoms): 141 to 354 s each on 16 vCPUs (AMD EPYC, Intel Xeon).", "melt and quench of the insulator on the channel with PET-MAD, 10 runs (239 atoms): 743 to 2,150 s each on 16 vCPUs (AMD EPYC, Intel Xeon).", "r²SCAN dynamics of the stack in our DFT code, 390 runs (239 atoms): 314 to 3,130 s each on 16 vCPUs (AMD EPYC, Intel Xeon).", "r²SCAN relaxation of the stack in our DFT code, 20 runs (239 atoms): 70 to 174 s each on 16 vCPUs (AMD EPYC, Intel Xeon)."]}